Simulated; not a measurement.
{"formula": "YCrGeO5", "space_group": "Pbam", "property": "electronic permittivity and Born charges", "method": {"name": "HSE06 perturbation theory, with the ions held, on the structure from r²SCAN+U (U = 1 eV on Cr), in its magnetic order", "program": "dft", "known_error": "In our tests of HSE06 on 15 magnetic insulators, beside four in which it gave no value or didn't finish, the electronic permittivity was typically 6% from the measured one, and no crystal's mean error was much over 10%, except in two compounds of Eu, whose values were 20 and 51% too high."}, "notes": ["The indices and the reflectance, at normal incidence, hold well below the gap and above the vibrations, and the polarisability is by Clausius and Mossotti's relation. A single permittivity is a mean over directions, and the single index and the reflectance follow from the mean electronic permittivity. The principal indices are listed lowest first, and the birefringence is their spread.", "Tensors have x along a and y in the plane of a and b, and a Born tensor is that of the atom at its site's listed position, with a row for each direction of the field. An element's sites are numbered in the structure's order.", "The structure's stability wasn't tested in HSE06.", "The remaining notes are on the crystal's structure and ground state.", "In our tests on oxides, the gap in r²SCAN with a U missed measured ones by 0.5 eV on average, and was about as often too wide as too narrow.", "r²SCAN+U can choose the wrong magnetic order, or give one to a crystal that really has none."], "caution": "Some of these results are doubtful; see the notes after them.", "values": {"electronic_permittivity": 4.04, "refractive_index": 2.01, "principal_refractive_indices": [1.955, 2.035, 2.038], "birefringence": 0.083, "reflectance_below_the_gap": 0.113, "electronic_polarisability_Å3_per_formula_unit": 10.6, "electronic_permittivity_tensor": [[3.82, 0, 0], [0, 4.15, 0], [0, 0, 4.14]], "born_charges_e": [{"site": "Y", "mean": 3.88, "tensor": [[4.05, 0.49, 0], [0.11, 4.02, 0], [0, 0, 3.56]]}, {"site": "Cr", "mean": 2.97, "tensor": [[2.49, -0.08, 0], [-0.19, 2.98, 0], [0, 0, 3.44]]}, {"site": "Ge", "mean": 3.9, "tensor": [[3.55, 0, 0], [0.11, 4.21, 0], [0, 0, 3.95]]}, {"site": "O1", "mean": -2.17, "tensor": [[-1.77, -0.23, 0], [-0.14, -2.39, 0], [0, 0, -2.35]]}, {"site": "O2", "mean": -2.17, "tensor": [[-1.91, -0.05, 0], [0.09, -2.3, 0], [0, 0, -2.28]]}, {"site": "O3", "mean": -2.09, "tensor": [[-2.66, -0.67, 0], [-0.62, -1.46, 0], [0, 0, -2.15]]}, {"site": "O4", "mean": -2.16, "tensor": [[-1.88, 0.23, -0.02], [0.23, -2.53, 0.43], [0.11, 0.38, -2.08]]}]}, "structure": {"cell": {"a": 7.365, "b": 8.424, "c": 5.688}, "sites": [["Y", "4g", 0.1447, 0.3259, 0], ["Cr", "4e", 0, 0, 0.2522], ["Ge", "4h", 0.1136, 0.644, 0.5], ["O", "4f", 0, 0.5, 0.2872], ["O", "4g", 0.1693, 0.0556, 0], ["O", "4h", 0.1622, 0.0768, 0.5], ["O", "8i", 0.1056, 0.783, 0.252]], "relaxed_in": "r²SCAN+U (U = 1 eV on Cr)", "starting_structure": "a calculated one from the Materials Project"}, "ground_state": {"method": "r²SCAN+U", "program": "dft", "energy_above_hull_meV_per_atom": 0, "magnetic_order": "antiferromagnetic"}, "notes_on_the_results": {"notes": ["Those differ slightly, which adds to the error of any difference between the runs, and can by itself fail a check.", "The field's k-mesh was a little too coarse. So HSE06's response is corrected by half of the change that PBEsol+U shows from that mesh to a converged one, since HSE06's electronic permittivity changed by about that share in our tests. Uncorrected, the mean electronic permittivity is 4.00."]}, "run_times": {"this_property": ["HSE06 single point (32 atoms, 8 k-points, spin-polarised): 78 s on 16 vCPUs (Intel Xeon).", "HSE06 DFPT permittivity and Born charges with their ground state (32 atoms, 8 k-points, spin-polarised): 33 min on 16 vCPUs (Intel Xeon).", "PBEsol+U single point (32 atoms, 24 k-points, spin-polarised): 32 s on 4 vCPUs (AMD EPYC).", "PBEsol+U single point (32 atoms, 120 k-points, spin-polarised): 48 s on 16 vCPUs (Intel Xeon).", "PBEsol+U single point with band energies, 3 runs (32 atoms, 120 k-points, spin-polarised): from 35 s (bands at 21 k-points) to 87 s (bands at 29 k-points) on 16 vCPUs, summing to 2.7 min.", "PBEsol+U DFPT permittivity and Born charges with their ground state (32 atoms, 8 k-points, spin-polarised): 3.5 min on 16 vCPUs (Intel Xeon).", "PBEsol+U DFPT permittivity and Born charges with their ground state (32 atoms, 24 k-points, further k-points of its own for the field's response, spin-polarised): 82 s on 16 vCPUs (Intel Xeon).", "Together these used 12 vCPU-hours."]}}